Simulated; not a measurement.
{"material": "amorphous SiO₂/largely crystalline HfO₂ with an oxide layer of 75% B and 25% Sm", "family": "dipole layers between amorphous silica and largely crystalline hafnia", "design": {"dopant": "Sm", "codopant": "B", "share": 75}, "added_cations_1e14_per_cm2": {"B": 5.44, "Sm": 1.81}, "method": "Learned potentials made this structure. NEP89 quenched the two films, and PET-MAD relaxed them, and then, with every mass set to 25 u, melted the middle of the stack at 5000 K, held it at 3200 K for 4.5 ps, cooled it to 1400 K in 9 ps and then to 100 K, and relaxed it. r²SCAN in our DFT code at 500 eV (PAW, Γ point, dipole correction) then relaxed it for up to 12 steps, towards 0.12 eV/Å. Atoms tagged 0 stayed where the potentials put them, and those tagged 2 moved as one body. The undoped stacks' and crystalline oxides' values were calculated beforehand in our DFT code, with the same PAW files. A threshold shift is the vacuum step of a blank, which is the same stack with a layer of HfO₂, less this stack's. The learned potential is poor for open 4f shells, so it melted Y in place of Sm, and only the DFT relaxation tells the two apart. There Sm is trivalent, with its 4f electrons held in the core, so their levels are left out of the gap.", "check_against_measurements": "This method missed its check: for six elements, differences between mean shifts were 0.32 V off, where 0.25 was allowed and predicting no change gives 0.44. That supports a large change's direction, and not its size. The other quantities are unchecked. No measured shift was compared for B. No measured shift was compared for Sm.", "limits": "There is no silicon channel, gate metal or fixed charge, and the layer was put at the interface by hand. The potentials have no explicit long-range electrostatics. PET-MAD's energies favour large dipoles more than r²SCAN's do, so it probably exaggerates differences between layers. The slab's free faces can set its gap. The melt's height is fixed by an assumed volume for each oxide, which the added thickness mostly repeats.", "note": "This is one small glass. Its step scatters from glass to glass by 0.6 to 1.2 V, depending on the layer, so only the mean of many is a prediction. A state's shares are as our DFT code divides it among the atoms, and another division would give other shares.", "caution": "Some of these results are doubtful; see the notes after them.", "zero_of_the_shifts": "The blank only adds HfO₂ to HfO₂, which should shift nothing, yet its vacuum step lies 0.26 ± 0.05 V from that of the stack with no layer, for an unknown cause. So the zero of these shifts is unsure by about that much, and those from the blank were mostly more negative than the measured ones. This layer's mean shift is negative from the blank and positive from the stack with no layer, so the calculation doesn't show which way it moves a threshold.", "threshold_shift_of_all_cells_V": {"mean": -0.208, "standard_error": 0.078, "cells": 127, "mean_from_the_stack_with_no_layer": 0.052}, "r2SCAN": {"vacuum_step_hafnia_less_silica_eV": -2.402, "slab_gap_eV": 4.019, "highest_filled_state_shares": {"Si": 0.01, "O": 0.93, "Hf": 0.0, "B": 0.03, "Sm": 0.03}, "lowest_empty_state_shares": {"Si": 0.0, "O": 0.4, "Hf": 0.6, "B": 0.0, "Sm": 0.0}, "threshold_shift_V": 0.47, "largest_force_left_eV_per_angstrom": 0.092, "dopants": {"B": {"effective_coordination_number": 2.95, "oxygen_bond_angstrom": 1.375, "share_of_its_oxygens_on_Si": 0.06, "share_of_its_oxygens_on_Hf": 0.75}, "Sm": {"effective_coordination_number": 6.19, "oxygen_bond_angstrom": 2.372, "share_of_its_oxygens_on_Si": 0.07, "share_of_its_oxygens_on_Hf": 0.87}}, "Si_O_Si_bridges": 45, "oxygens_on_one_Si": 6, "O_O_bonds": 0}, "structure_from_the_learned_potentials": {"cell_angstrom": [10.5, 10.5, 29.0], "elements": "Si O O O O Si Si O O O Si O Si O O Si Si O Si Si O O O O O O O Si O O Si O O O O O O O Si O Si Si O O Si O Si O O O O Si O O O O Si O O O Si O O Si O O Si O O Si Si Si O Hf Hf O O O O O O O O Hf O Hf O O O O O Hf O Hf O Hf O O O O O Hf Hf O O Hf Hf O O O O O Hf Hf O O O O Hf Hf O O O O Hf Hf O O O O Hf Hf O O Hf Hf O Hf Hf O O O Hf O O O O B O O Sm O O O O B O Sm B B O O B B", "tags": "00000101101101110010101010110010110000110110010101101101111000011010010022122212111111222121212112212111221211122211112212211211122222211221221111111111111111111111", "positions_angstrom": [[2.89, 8.423, 5.867], [7.888, 6.806, 6.215], [8.286, 2.009, 7.194], [9.665, 8.575, 5.719], [4.387, 8.602, 5.292], [8.89, 2.015, 12.405], [6.776, 9.222, 8.749], [4.072, 3.352, 9.87], [0.738, 5.407, 13.204], [8.072, 8.752, 7.885], [9.985, 8.757, 11.115], [10.414, 5.298, 10.673], [1.938, 3.24, 6.934], [7.136, 0.031, 9.619], [9.222, 6.039, 14.883], [9.303, 6.17, 9.9], [1.843, 8.073, 8.408], [3.144, 2.26, 6.454], [7.23, 7.648, 11.215], [1.388, 6.0, 6.409], [6.075, 2.113, 10.632], [4.971, 0.527, 5.702], [0.744, 8.332, 12.08], [1.742, 9.541, 5.51], [7.953, 6.228, 10.851], [8.966, 5.626, 8.404], [9.93, 7.686, 9.872], [0.272, 5.424, 14.756], [0.643, 9.047, 7.867], [0.4, 2.81, 6.63], [0.231, 1.24, 10.235], [2.182, 4.626, 6.171], [5.459, 10.212, 11.66], [8.238, 3.353, 13.069], [7.006, 9.18, 5.457], [5.868, 2.868, 6.146], [1.496, 6.551, 7.94], [10.315, 5.756, 6.111], [2.228, 7.967, 11.468], [6.467, 8.073, 9.834], [8.16, 8.385, 6.29], [6.602, 0.654, 11.026], [7.751, 0.913, 12.102], [10.125, 0.452, 6.239], [8.85, 5.644, 6.78], [1.833, 1.583, 10.286], [0.329, 9.528, 6.329], [2.24, 8.425, 9.912], [4.987, 1.571, 8.206], [9.801, 2.288, 11.074], [2.332, 6.367, 11.435], [9.874, 1.693, 7.211], [10.347, 10.257, 10.714], [5.024, 9.432, 14.152], [2.157, 7.042, 5.432], [6.064, 7.731, 12.34], [5.016, 8.975, 12.62], [1.948, 3.887, 11.27], [8.464, 8.633, 11.709], [5.635, 9.435, 7.622], [4.702, 1.822, 6.613], [6.578, 3.609, 8.508], [3.113, 8.473, 7.484], [1.198, 5.24, 11.669], [3.482, 8.586, 12.252], [1.97, 3.516, 8.519], [2.48, 3.068, 9.994], [10.328, 1.296, 8.696], [8.047, 4.34, 6.316], [5.437, 2.71, 9.293], [7.188, 3.207, 7.038], [5.518, 9.542, 6.008], [3.554, 2.063, 21.881], [0.053, 0.593, 23.274], [4.915, 4.866, 16.03], [7.049, 2.062, 21.885], [5.299, 4.55, 23.65], [5.304, 6.991, 23.701], [10.461, 6.604, 18.11], [5.305, 9.8, 23.647], [6.369, 3.222, 16.022], [3.789, 3.67, 14.961], [9.188, 3.086, 19.974], [3.637, 9.846, 19.577], [3.726, 3.585, 17.883], [10.471, 9.786, 19.58], [0.05, 4.59, 21.693], [0.048, 7.314, 21.888], [0.059, 9.842, 21.689], [6.911, 8.172, 18.045], [1.806, 9.797, 23.644], [1.829, 7.132, 17.494], [3.551, 4.591, 21.695], [1.81, 2.471, 18.142], [0.052, 2.065, 21.887], [6.778, 4.653, 19.534], [0.617, 9.128, 17.619], [3.552, 7.312, 21.891], [8.8, 4.55, 23.649], [2.104, 5.945, 19.124], [7.056, 7.31, 21.882], [0.515, 1.921, 14.869], [5.148, 7.287, 18.307], [5.032, 0.351, 16.058], [1.806, 1.738, 23.697], [3.554, 0.592, 23.272], [3.57, 4.603, 19.634], [8.798, 6.994, 23.708], [5.311, 8.563, 20.027], [10.479, 3.824, 15.027], [8.879, 8.656, 19.974], [3.558, 9.836, 21.69], [7.052, 5.844, 23.278], [8.8, 3.18, 22.176], [5.133, 5.939, 19.785], [3.835, 6.328, 16.912], [8.71, 0.696, 19.876], [3.022, 0.92, 18.579], [7.051, 0.595, 23.276], [8.801, 8.43, 22.173], [5.241, 3.378, 20.108], [1.799, 4.546, 23.649], [8.806, 9.803, 23.641], [6.219, 5.538, 14.712], [7.887, 4.53, 14.612], [1.801, 8.428, 22.173], [1.253, 6.27, 15.734], [1.876, 3.441, 20.022], [8.546, 5.556, 19.302], [5.3, 1.743, 23.703], [5.301, 3.182, 22.176], [5.305, 8.428, 22.174], [1.796, 6.989, 23.703], [7.052, 9.84, 21.692], [0.047, 5.842, 23.279], [7.106, 9.795, 19.428], [1.754, 8.984, 20.078], [1.802, 3.18, 22.173], [3.549, 5.842, 23.28], [0.202, 1.342, 19.036], [8.8, 1.743, 23.703], [7.053, 4.588, 21.694], [0.034, 4.951, 19.387], [7.049, 3.064, 18.254], [2.238, 2.144, 13.896], [6.288, 5.6, 17.604], [6.978, 9.576, 15.446], [5.65, 10.003, 15.24], [7.466, 0.18, 17.551], [0.051, 0.406, 16.124], [8.464, 6.675, 17.288], [5.45, 0.441, 19.396], [0.38, 3.827, 17.88], [9.004, 9.112, 16.563], [3.459, 8.469, 18.099], [7.309, 3.518, 17.004], [8.346, 4.296, 16.607], [5.191, 1.698, 17.684], [2.861, 2.701, 14.966], [7.754, 9.842, 16.524], [9.861, 1.295, 13.46], [2.223, 2.296, 16.169], [10.254, 9.74, 16.703], [9.474, 1.8, 19.605]]}, "structure_after_r2SCAN": {"cell_angstrom": [10.5, 10.5, 29.0], "elements": "Si O O O O Si Si O O O Si O Si O O Si Si O Si Si O O O O O O O Si O O Si O O O O O O O Si O Si Si O O Si O Si O O O O Si O O O O Si O O O Si O O Si O O Si O O Si Si Si O Hf Hf O O O O O O O O Hf O Hf O O O O O Hf O Hf O Hf O O O O O Hf Hf O O Hf Hf O O O O O Hf Hf O O O O Hf Hf O O O O Hf Hf O O O O Hf Hf O O Hf Hf O Hf Hf O O O Hf O O O O B O O Sm O O O O B O Sm B B O O B B", "tags": "00000101101101110010101010110010110000110110010101101101111000011010010022122212111111222121212112212111221211122211112212211211122222211221221111111111111111111111", "positions_angstrom": [[2.89, 8.423, 5.867], [7.888, 6.806, 6.215], [8.286, 2.009, 7.194], [9.665, 8.575, 5.719], [4.387, 8.602, 5.292], [9.038, 1.739, 12.436], [6.776, 9.222, 8.749], [4.099, 3.344, 9.859], [0.847, 5.151, 13.252], [8.072, 8.752, 7.885], [10.034, 8.66, 11.105], [10.395, 5.165, 10.725], [1.938, 3.24, 6.934], [7.132, 0.022, 9.615], [9.45, 5.488, 15.059], [9.342, 6.079, 9.909], [1.843, 8.073, 8.408], [3.144, 2.26, 6.454], [7.266, 7.57, 11.162], [1.388, 6.0, 6.409], [6.07, 2.061, 10.656], [4.971, 0.527, 5.702], [0.776, 8.26, 12.106], [1.742, 9.541, 5.51], [7.975, 6.151, 10.816], [8.966, 5.626, 8.404], [10.014, 7.57, 9.886], [0.503, 4.912, 14.813], [0.643, 9.047, 7.867], [0.4, 2.81, 6.63], [0.332, 1.118, 10.189], [2.182, 4.626, 6.171], [5.494, 10.114, 11.684], [8.44, 3.096, 13.091], [7.006, 9.18, 5.457], [5.868, 2.868, 6.146], [1.496, 6.551, 7.94], [10.315, 5.756, 6.111], [2.242, 7.863, 11.466], [6.491, 8.046, 9.81], [8.16, 8.385, 6.29], [6.605, 0.596, 11.038], [7.804, 0.776, 12.075], [10.125, 0.452, 6.239], [8.85, 5.644, 6.78], [1.931, 1.477, 10.185], [0.329, 9.528, 6.329], [2.255, 8.36, 9.924], [4.987, 1.571, 8.206], [9.976, 2.1, 11.164], [2.296, 6.26, 11.429], [9.874, 1.693, 7.211], [10.434, 10.127, 10.627], [5.163, 9.148, 14.135], [2.157, 7.042, 5.432], [6.095, 7.579, 12.272], [5.067, 8.821, 12.58], [1.971, 3.75, 11.263], [8.502, 8.551, 11.667], [5.635, 9.435, 7.622], [4.702, 1.822, 6.613], [6.578, 3.609, 8.508], [3.113, 8.473, 7.484], [1.212, 5.09, 11.679], [3.521, 8.448, 12.244], [1.97, 3.516, 8.519], [2.52, 2.999, 9.954], [10.328, 1.296, 8.696], [8.047, 4.34, 6.316], [5.463, 2.686, 9.303], [7.188, 3.207, 7.038], [5.518, 9.542, 6.008], [3.922, 1.131, 21.959], [0.421, -0.339, 23.352], [5.154, 4.029, 16.136], [7.417, 1.13, 21.964], [5.666, 3.618, 23.729], [5.672, 6.059, 23.78], [10.888, 5.864, 18.4], [5.673, 8.868, 23.725], [6.771, 2.578, 16.04], [4.1, 2.818, 15.024], [9.543, 2.17, 20.082], [3.974, 8.992, 19.678], [4.044, 2.77, 17.942], [10.813, 8.891, 19.633], [0.418, 3.659, 21.772], [0.416, 6.382, 21.967], [0.426, 8.91, 21.768], [7.191, 7.389, 18.11], [2.174, 8.865, 23.723], [2.198, 6.354, 17.637], [3.918, 3.659, 21.773], [2.136, 1.61, 18.185], [0.419, 1.133, 21.966], [7.157, 3.815, 19.62], [0.795, 8.435, 17.624], [3.919, 6.38, 21.969], [9.167, 3.618, 23.727], [2.51, 5.097, 19.256], [7.423, 6.378, 21.96], [0.702, 1.339, 14.906], [5.481, 6.424, 18.412], [5.17, -0.282, 16.21], [2.173, 0.806, 23.775], [3.922, -0.34, 23.35], [3.927, 3.732, 19.718], [9.165, 6.063, 23.787], [5.641, 7.654, 20.121], [10.874, 3.296, 15.008], [9.212, 7.756, 20.032], [3.925, 8.905, 21.768], [7.42, 4.912, 23.356], [9.168, 2.248, 22.254], [5.49, 5.062, 19.903], [4.099, 5.467, 17.069], [9.066, -0.211, 19.91], [3.358, 0.101, 18.75], [7.418, -0.337, 23.354], [9.169, 7.498, 22.252], [5.633, 2.478, 20.15], [2.167, 3.615, 23.728], [9.173, 8.871, 23.72], [6.348, 4.942, 14.863], [8.053, 4.035, 14.729], [2.168, 7.496, 22.251], [1.482, 5.686, 15.862], [2.236, 2.563, 20.099], [8.938, 4.682, 19.456], [5.667, 0.811, 23.782], [5.668, 2.25, 22.254], [5.672, 7.496, 22.253], [2.163, 6.057, 23.781], [7.42, 8.908, 21.771], [0.414, 4.911, 23.357], [7.429, 8.929, 19.532], [2.093, 8.058, 20.118], [2.17, 2.248, 22.252], [3.916, 4.91, 23.359], [0.572, 0.466, 19.135], [9.167, 0.811, 23.781], [7.42, 3.656, 21.772], [0.441, 4.102, 19.523], [7.51, 2.319, 18.268], [2.43, 1.42, 13.934], [6.615, 4.779, 17.718], [7.128, 9.022, 15.473], [5.804, 9.498, 15.293], [7.6, -0.57, 17.67], [0.219, -0.187, 16.193], [8.893, 5.981, 17.438], [5.782, -0.445, 19.651], [0.732, 3.018, 17.982], [9.177, 8.508, 16.59], [3.819, 7.669, 18.161], [7.722, 2.83, 17.032], [8.747, 3.623, 16.649], [5.604, 0.938, 17.933], [3.112, 1.904, 15.011], [7.912, 9.192, 16.567], [9.918, 0.937, 13.521], [2.463, 1.52, 16.212], [10.434, 9.123, 16.744], [9.843, 0.903, 19.686]]}, "notes_on_the_results": {"known_limit": "Where our DFT code holds a lanthanide's 4f shell in the core, it uses pslibrary's PAW files with an added f projector. That projector was set by agreement with VASP, so a repeat in VASP isn't wholly independent. "}, "run_times": ["melt and quench of 2 cells with the learned potential PET-MAD, 64 runs (164 atoms): 2,184 to 7,458 s each on 4 vCPUs (AMD EPYC, Intel Xeon).", "r²SCAN relaxation in our DFT code, 128 runs (164 atoms): 127 to 865 s each on 16 vCPUs (AMD EPYC, Intel Xeon).", "HSE06 single point in our DFT code, 4 runs (164 atoms): 640 to 742 s each on 16 vCPUs (AMD EPYC, Intel Xeon)."]}